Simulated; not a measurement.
{"formula": "RbN3", "space_group": "I4/mcm", "property": "lattice thermal conductivity", "of": {"temperature_K": 600}, "method": {"name": "the phonons' Boltzmann equation with three-phonon, four-phonon and isotope scattering, and wave-like tunnelling between branches, on forces from r²SCAN", "program": "The DFT code, phono3py 4.13 and FourPhonon 1.3, with our own scripts for the force constants", "known_error": "In our tests near 300 K, some in PBEsol, crystals that were too anharmonic for this method or had imaginary modes came out at 0.3 to 4 times the measured value."}, "notes": ["An element's sites are numbered in the order in which the structure lists them.", "Wavevectors q are in the reciprocal axes of the conventional cell.", "The remaining notes are on the crystal's structure and ground state.", "r²SCAN makes azides too stable beside N₂. So an azide can seem stable though the real one would release energy by giving off N₂.", "The gap in r²SCAN is typically 20 to 30% too narrow, by our tests."], "caution": "Some of these results are doubtful; see the notes after them.", "structure": {"cell": {"a": 6.314, "c": 7.481}, "sites": [["Rb", "4a", 0, 0, 0.25], ["N", "4d", 0, 0.5, 0], ["N", "8h", 0.1318, 0.6318, 0]], "relaxed_in": "r²SCAN", "starting_structure": "a measured one from the Crystallography Open Database"}, "values": {"conductivity_W_per_m_K": null}, "ground_state": {"method": "r²SCAN", "program": "dft", "energy_above_hull_meV_per_atom": 0, "magnetic_order": "none"}, "notes_on_the_results": {"notes": ["The conductivity isn't settled, since at 600 K the calculated widths of its phonons are on average 61.7% of their frequencies, counting none as over 100%, and we trust this perturbation theory only up to 8%. Without four-phonon scattering, whose calculated rates are unsure once they are so high, the mean width would be 12.5%. The fitted force constants give no imaginary phonon.", "The solution itself came to 1.98 W/(m K), as a mean over directions. That and the figures below may be far off, and count as no values. In our tests, crystals that were too anharmonic mostly came out at 0.4 to 0.9 times their measured conductivities, but CuI at 4 times. The force constants were fitted to the forces in 90 randomly displaced supercells, with Born charges found by perturbation theory with r²SCAN.", "By direction, the solution came to 2.86 W/(m K) in the plane of a and b, and 0.21 along c.", "The heat capacity is 1.88 MJ/(m³ K). In displacements as large as classical thermal motion's, the cubic forces are 28% of the harmonic ones. The strongest bonds set that figure, which says little of a loosely held atom. Over all the modes, most of which carry little heat, the phonons' widths are on average 61.7% of their frequencies, and would be 12.5% without four-phonon scattering. Four-phonon collisions make 61% of the scattering of those that carry the heat.", "Half of the heat is carried by phonons below 34 cm⁻¹, and nine tenths below 85, in a spectrum that reaches 2149 and whose widest gap runs from 1366 to 2095. Half is carried by free paths of over 2.0 nm, in modes that hold 0.68% of the heat capacity. Half is carried by phonons that are faster than 1.9 km/s, and half by those that live longer than 1.0 ps. These medians follow whichever modes still carry the heat, so more scattering can raise them. Those figures are of the mean over directions. In the worst one, half of the heat is carried by modes that hold 0.40% of the heat capacity, and the carriers' velocities have a median component that way of 1.4 km/s, and their lifetimes a median of 1.0 ps. In the best, those are 0.33%, 1.6 km/s and 0.99 ps.", "By frequency, in steps of 20 cm⁻¹ from zero, the shares of the heat are 24, 33, 18, 12, 8 and 4%, with 2% above 120. By branch, counted from the lowest at each wavevector, the first 6 carry 16, 33, 29, 3, 9 and 5%, and the other 18 together 5%.", "These are the 8 modes with the largest shares of the heat on this mesh of 1,458 wavevectors, each with its number of equivalent wavevectors, its frequency, speed and lifetime, and their joint share: branch 3 at q = (1/9, 0, 0), ×4, 22 cm⁻¹, 3.6 km/s, 4.2 ps, 5.7%; branch 2 at q = (1/9, 0, 0), ×4, 13 cm⁻¹, 2.1 km/s, 7.8 ps, 3.7%; branch 2 at q = (1/9, 0, 1/9), ×8, 15 cm⁻¹, 2.0 km/s, 5.1 ps, 3.5%; branch 3 at q = (1/9, 1/9, 0), ×4, 31 cm⁻¹, 3.7 km/s, 2.9 ps, 3.4%; branch 3 at q = (0, 0, 1/9), ×2, 16 cm⁻¹, 3.2 km/s, 7.3 ps, 3.2%; branch 3 at q = (1/9, 0, 1/9), ×8, 26 cm⁻¹, 3.4 km/s, 1.4 ps, 2.8%; branch 1 at q = (1/9, 0, 1/9), ×8, 15 cm⁻¹, 1.9 km/s, 4.3 ps, 2.6%; branch 2 at q = (1/9, 1/9, 1/9), ×8, 19 cm⁻¹, 1.9 km/s, 4.7 ps, 2.5%. The modes nearest Γ also stand for the longer waves that the mesh misses, so their shares, and those of the lowest frequencies, depend on the mesh. The four-phonon rates are sampled at random, so the lifetime and share of a mode that is scattered mostly that way can be far off.", "It would be 20% higher without four-phonon scattering, the same with one isotope of each element, and the same by relaxation times. Tunnelling between modes gives 93% of it, or 1.8 W/(m K), which is left out of the shares of the heat above. In grains of 100 nm, whose walls scatter every phonon, it is 1.97 W/(m K), or 99% as much. Of the heat in those grains, tunnelling aside, half is carried below 37 cm⁻¹ and nine tenths below 86, and the lowest three branches carry 77%. With the bulk crystal's tunnelling, the conductivity within such a grain is 2.85 W/(m K) along a, 2.85 along b and 0.20 along c. Tunnelling isn't calculated again for the mean values without four-phonon scattering, with one isotope of each element and in grains, but is held at 1.8 W/(m K).", "By the fitted force constants, the lowest optical mode at Γ is 69 cm⁻¹, moving the atoms mostly perpendicular to c, with 93% of its kinetic energy on Rb; and the lowest mode of the waves that double the cell, at q = (1/2, 1/2, 0), is 51 cm⁻¹, moving the atoms mostly along c, with 88% of its kinetic energy on Rb and 12% on N (12% on N2).", "At 600 K its phonons are strongly damped. Heat then also shifts their frequencies, which is left out, and can change the value by a third or more. The widths and the four-phonon share may be too high, and the conductivity too low, since the crystal has stiff bonds, with phonons up to 2149 cm⁻¹, and where such bonds swing, as in a molecular ion, this method can overstate four-phonon scattering.", "A separate calculation of its harmonic spectrum, by frozen waves, found no imaginary mode at its own wavevectors."]}, "run_times": {"this_property": ["Drawing of randomly displaced supercells: 1 s on 4 vCPUs (AMD EPYC).", "r²SCAN single point, 92 runs: from 8 s (24 atoms, 4 k-points) to 28 s (40 atoms, 9 k-points) on 4 vCPUs (AMD EPYC), summing to 25 min.", "r²SCAN single point, 2 runs (40 atoms, 12 k-points): 11 to 15 s each on 16 vCPUs (AMD EPYC).", "r²SCAN DFPT permittivity and Born charges with their ground state (8 atoms, 75 k-points, further k-points of its own for the field's response): 7 s on 4 vCPUs (Intel Xeon 6975P-C).", "phono3py and FourPhonon, phonon Boltzmann transport with three-phonon scattering and randomly sampled four-phonon processes, after a fit of force constants to given forces (8 atoms, 1,458 three-phonon q-points): 2.6 min on 16 vCPUs (AMD EPYC).", "Together these used 2.5 vCPU-hours."]}}